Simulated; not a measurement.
{"formula": "Pd2HfGa", "space_group": "Fm-3m", "property": "relaxed structure and ground state", "method": {"name": "BLYP", "program": "dft", "in_general": "The crystal is relaxed with density functional theory in a plane-wave PAW code, using BLYP, a GGA functional, with spin. DFT starts from a learned potential's guess (PET-MAD or PET-OMat) where that lies near the starting structure, and from the starting structure too where the guess goes far. A few collinear magnetic orders are tried wherever a moment survives, and the relaxation keeps the starting symmetry unless such an order lowers it. All this is at 0 K, for perfectly ordered crystals, without zero-point energy, spin–orbit coupling, a Hubbard U or long-range dispersion forces."}, "structure": {"cell": {"a": 6.537}, "sites": [["Pd", "8c", 0.25, 0.25, 0.25], ["Hf", "4a", 0, 0, 0], ["Ga", "4b", 0.5, 0.5, 0.5]], "relaxed_in": "BLYP", "starting_structure": "a calculated one from the Alexandria database", "before_relaxation": {"space_group": "Fm-3m", "cell": {"a": 6.421}, "sites": [["Pd", "8c", 0.25, 0.25, 0.25], ["Hf", "4a", 0, 0, 0], ["Ga", "4b", 0.5, 0.5, 0.5]]}}, "values": {"volume_Å3_per_atom": 17.46, "density_g_per_cm3": 10.96, "formation_energy_eV_per_atom": -0.643, "band_gap_eV": 0.0, "magnetic_order": "none"}, "notes_on_the_results": {"notes": ["Relaxed Pd₂HfGa: space group Fm-3m, 4 atoms in the primitive cell, 17.46 Å³ per atom, 10.96 g/cm³", "Neighbours: Pd has 4 Hf at 2.83 Å, 4 Ga at 2.83 Å and 6 Pd at 3.27 Å. Hf has 8 Pd at 2.83 Å and 6 Ga at 3.27 Å. Ga has 8 Pd at 2.83 Å and 6 Hf at 3.27 Å.", "Formation energy: −0.643 eV per atom, from fcc Pd (space group Fm-3m, ferromagnetic in BLYP, unlike the real metal), hcp Hf (space group P6_3/mmc) and α-Ga (space group Cmce).", "Magnetism: no moments. No lower state came from starting with parallel or opposed spins.", "Band gap (BLYP): none, so it is a metal. The density of states at the Fermi level, averaged over about 0.1 eV, is 0.63 per eV per atom."]}, "run_times": {"this_calculation": ["The learned potential PET-MAD, first guess at the structure, which DFT may not use (4 atoms): 13 s on 4 vCPUs (Intel Xeon).", "BLYP single point, 7 runs: from 4 s (4 atoms, 8×8×8 k-mesh, light settings) to 12 s (8 atoms, 256 k-points, spin-polarised, light settings) on 4 vCPUs (Intel Xeon), summing to 53 s.", "BLYP relaxation, 2 runs (4 atoms): 8 s (8×8×8 k-mesh, 5 steps) and 12 s (15×15×15 k-mesh, 4 steps) on 4 vCPUs (Intel Xeon).", "BLYP single point with band energies (4 atoms, 9×9×9 k-mesh, bands at 108 k-points): 6 s on 4 vCPUs (Intel Xeon).", "Together these used 6.1 vCPU-minutes."]}}